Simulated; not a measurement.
{"formula": "CdZnSe2", "space_group": "Pnma", "property": "surface energy and band edges", "of": {"face": "(1 0 0)", "termination": "CdSe, with Zn at 0.19 Å beneath it as cut"}, "method": {"name": "r²SCAN+rVV10 on a slab, with HSE06 for the band edges that are marked so", "program": "dft", "known_error": "In our tests on ten faces, ionisation energies were on average 0.4 eV off in HSE06 and 0.8 in r²SCAN, and up to 1.1 and 1.7 too low (MgO), and seven faces' affinities 0.3 and 0.4 eV off on average, and up to 0.9 and 1.2; the surface energy is untested."}, "notes": ["The band edges are the crystal's own, and leave out the face's states in the gap.", "The cut breaks 3.5 Cd–Se (2.62 Å) and 3.5 Zn–Se (2.44 Å) bonds per nm², for the two new faces together.", "The slab is bare and stoichiometric. A learned potential (PET-OMat) chose its cut and starting positions, from which r²SCAN+rVV10 relaxed it, with its middle held. A reconstruction may have been missed.", "The remaining notes are on the crystal's structure and ground state.", "The gap in r²SCAN+rVV10 is typically 20 to 30% too narrow, by our tests."], "caution": "Some of these results are doubtful; see the notes after them.", "values": {"surface_energy_J_per_m2": null, "ionisation_energy_eV": 6.1, "electron_affinity_eV": 4.99, "ionisation_energy_hse06_eV": 6.37, "electron_affinity_hse06_eV": 4.8, "gap_at_face_eV": 0.63, "filled_surface_states_above_valence_top_eV": 0.48, "tensile_surface_stress_averaged_over_directions_N_per_m": -0.1, "outer_atoms_move_out_from_slab_middle_A": {"Cd": -0.9, "Se": 0.26}}, "structure": {"cell": {"a": 6.739, "b": 3.949, "c": 14.593}, "sites": [["Cd", "4c", 0.1737, 0.25, 0.0909], ["Zn", "4c", 0.3036, 0.25, 0.8374], ["Se", "4c", 0.163, 0.25, 0.6846], ["Se", "4c", 0.2877, 0.25, 0.4305]], "relaxed_in": "r²SCAN+rVV10", "starting_structure": "a calculated one from the Alexandria database", "slab": {"atoms": 48, "thickness_A": 20.2, "surface_cell": {"a": 3.95, "b": 14.59, "gamma": 90.0}}}, "ground_state": {"method": "r²SCAN+rVV10", "program": "dft", "energy_above_hull_meV_per_atom": 85, "magnetic_order": "none"}, "notes_on_the_results": {"notes": ["Relaxed in a learned potential, the crystal would itself distort in this face's cell. That may have lowered the surface energy by up to 0.25 J/m², so it isn't given as a value. The slab's free planes may have distorted too, so its other values are less sure.", "Relaxing moves Cd atoms by up to 1.1 Å, so the values are of a face that has rearranged, and may no longer end as it was cut.", "The remaining notes are on the crystal's structure and ground state.", "Another structure of this formula, one built by analogy in space group I-42d, lies 81 meV per atom below the crystal."]}, "run_times": {"this_property": ["The learned potential PET-OMat, first guess at the structure, which DFT may not use (16 atoms): 10 s on 4 vCPUs (AMD EPYC).", "The learned potential PET-OMat, screening and relaxations of candidate slabs, 3 runs (at most 128 atoms): from 1.7 min (1 face) to 6.8 min (15 faces) on 16 vCPUs, summing to 11 min.", "r²SCAN+rVV10 relaxation in a fixed cell, 8 runs (cell with vacuum): from 8 s (16 atoms, 15 k-points, 5 steps) to 2.2 min (80 atoms, 3 k-points, 7 steps) on 16 vCPUs, summing to 8.7 min.", "r²SCAN+rVV10 single point, 6 runs (16 atoms): from 21 s (8 k-points, cell with vacuum) to 46 s (33 k-points) on 4 vCPUs (Intel Xeon), summing to 3.4 min.", "r²SCAN+rVV10 single point, 10 runs (cell with vacuum): from 10 s (32 atoms, 10 k-points) to 67 s (80 atoms, 3 k-points) on 16 vCPUs, summing to 5.8 min.", "r²SCAN+rVV10 single point with band energies, 4 runs (cell with vacuum): from 24 s (32 atoms, 18 k-points, bands at 26 k-points) to 8.2 min (128 atoms, 3 k-points, bands at 10 k-points) on 16 vCPUs, summing to 16 min.", "r²SCAN+rVV10 single point with band energies, 2 runs (16 atoms, bands at 1 k-point): 20 s (30 k-points) and 26 s (40 k-points) on 4 vCPUs (Intel Xeon).", "HSE06 single point (16 atoms, 40 k-points): 28 s on 32 vCPUs (Intel Xeon).", "HSE06 single point, 4 runs (cell with vacuum): from 38 s (16 atoms, 8 k-points) to 3.9 min (80 atoms, 2 k-points) on 16 vCPUs, summing to 11 min.", "Together these used 14 vCPU-hours.", "These runs were for 4 cuts of its faces together."]}}